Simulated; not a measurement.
{"formula": "Nb4VGa3", "space_group": "I4/mcm", "property": "relaxed structure and formation energy", "method": {"name": "r²SCAN", "program": "dft", "known_error": "On magnetic metals in our tests, it missed measured formation enthalpies by 0.08 eV per atom and volumes by 2% on average. Its competing phases and elements may have used any of our builds. Put on one zero, their energies agreed within 0.13 meV per atom in nine of ten, but about one magnetic run in fifty ended in another state."}, "notes": ["A learned potential took the relaxation's first steps, and DFT finished it. No distortion of lower symmetry was looked for, except any that an order of spins or orbitals brings, so the crystal may be unstable against one.", "The hull is built from a list of measured and predicted phases of these elements, in the same method. Most of those were relaxed by a learned potential and then loosely by DFT, which in a few left the potential's cell as it was.", "In our tests the cohesive energies of 22 transition metals missed by 0.4 eV per atom on average, and a compound carries its elements' errors in proportion.", "The states at the Fermi level are averaged over about 0.1 eV.", "A label such as Ga1 counts that element's sites, in the structure's order.", "The formation energy is relative to bcc Nb, bcc V and α-Ga.", "Our list of phases has no other structure of this formula, so none was compared."], "caution": "Some of these results are doubtful; see the notes after them.", "structure": {"cell": {"a": 10.194, "c": 4.999}, "sites": [["Nb", "16k", 0.0792, 0.2223, 0], ["V", "4b", 0, 0.5, 0.25], ["Ga", "4a", 0, 0, 0.25], ["Ga", "8h", 0.1581, 0.6581, 0]], "relaxed_in": "r²SCAN", "before_relaxation": {"source": "a calculated one from the Alexandria database", "space_group": "I4/mcm", "cell": {"a": 10.242, "c": 5.024}, "sites": [["Nb", "16k", 0.0791, 0.2233, 0], ["V", "4b", 0, 0.5, 0.25], ["Ga", "4a", 0, 0, 0.25], ["Ga", "8h", 0.1582, 0.6582, 0]]}}, "values": {"formation_energy_eV_per_atom": -0.402, "energy_above_hull_meV_per_atom": 19, "cohesive_energy_eV_per_atom": 5.27, "band_gap_eV": 0.0, "states_at_fermi_level_per_eV_per_atom": 0.55, "unenhanced_sommerfeld_coefficient_mJ_per_K2_per_mol_of_atoms": 1.29, "density_g_per_cm3": 8.08, "volume_Å3_per_atom": 16.24, "magnetic_order": "antiferromagnetic", "kind_of_order_is_decided_in_this_method": true, "net_moment_μB_per_formula_unit": 0.0, "dimensions_of_bonding": 3, "is_polar": false, "nearest_neighbours_Å": {"Ga–Ga": 2.5, "V–V": 2.5, "V–Ga": 2.6, "Nb–Ga": 2.71}, "neighbours": {"Nb": "6 Ga (3 at 2.71, 1 at 2.76 and 2 at 2.90 Å), 7 Nb at 2.86 to 3.40 Å and 2 V at 3.20 Å", "V": "2 V at 2.50 Å, 4 Ga at 2.60 Å and 8 Nb at 3.20 Å", "Ga1": "2 Ga at 2.50 Å and 8 Nb at 2.71 Å", "Ga2": "2 V at 2.60 Å and 8 Nb (2 at 2.71, 2 at 2.76 and 4 at 2.90 Å)"}, "lowest_mixture_of_other_formulas": [{"formula": "Nb3Ga2", "space_group": "P4/mbm", "share_of_atoms": 0.833, "formation_energy_eV_per_atom": -0.449, "structure_is_from": "the Materials Project"}, {"formula": "V3Ga", "space_group": "Fm-3m", "share_of_atoms": 0.167, "formation_energy_eV_per_atom": -0.278, "structure_is_from": "our own calculations"}], "energy_above_that_mixture_meV_per_atom": 19}, "notes_on_the_results": {"notes": ["The relaxed crystal is itself among the listed phases, one from Alexandria.", "Only some starts reach its moments, and DFT often gives such a metal moments that the real one lacks, so this one's may not be real."]}, "run_times": {"relaxation_and_ground_state": ["The learned potential PET-OMat, first guess at the structure, which DFT may not use (16 atoms): 7 s on 4 vCPUs (Intel Xeon).", "r²SCAN single point, 9 runs (16 atoms): from 14 s (160 k-points, light settings) to 36 s (160 k-points, spin-polarised, light settings) on 4 vCPUs (AMD EPYC), summing to 3.5 min.", "r²SCAN single point, 6 runs (32 atoms, spin-polarised): from 20 s (80 k-points, light settings) to 81 s (96 k-points, light settings) on 16 vCPUs (AMD EPYC), summing to 3.8 min.", "r²SCAN relaxation, 3 runs (5 steps): from 11 s (16 atoms, 160 k-points) to 77 s (32 atoms, 80 k-points, spin-polarised) on 16 vCPUs, summing to 1.7 min.", "r²SCAN single point with band energies (32 atoms, 180 k-points, bands at 118 k-points, spin-polarised): 2.1 min on 16 vCPUs (AMD EPYC).", "Together these used 2.3 vCPU-hours."]}}